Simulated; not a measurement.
{"formula": "Na3RhF7", "space_group": "Cm", "property": "magnetic ordering temperature, exchange couplings and magnons", "method": {"name": "r²SCAN fit to collinear orders' energies, with a classical Monte Carlo", "program": "The DFT code and UppASD 6.0.2", "known_error": "On insulators in our tests, it came within a quarter of the measured ordering temperature for 8 of 17, and was mostly too high."}, "notes": ["These values belong to the calculated collinear order, which may well not be the real one, and another order would have others.", "The couplings are from the energies of collinear orders, with the relaxed crystal held. 10 runs were made, in cells of up to 22 atoms. The k-meshes have 72 to 80 points.", "They are fitted to E = −Σ J e·e over pairs of unit vectors, so a positive J favours parallel spins. There are 5 couplings, out to 7.5 Å, which take in those of longer bonds. They have as many terms as there are energies, so nothing tests the fit.", "The Curie–Weiss temperature is much rougher than an ordering temperature, and can have the wrong sign where couplings compete.", "A coupling's neighbours are the number of such pairs that an atom of its first site has, on average.", "With the same couplings, quantum spins S would have mean-field and Curie–Weiss temperatures (S + 1)/S times as large as these classical ones.", "The remaining notes are on the crystal's structure and ground state.", "r²SCAN can choose the wrong magnetic order, or give one to a crystal that really has none."], "caution": "The crystal's structure or ground state is in some doubt; see the notes after the results.", "structure": {"cell": {"a": 7.701, "b": 7.508, "c": 5.856, "beta": 119.06}, "sites": [["Na", "2a", 0, 0, 0], ["Na", "4b", 0.0062, 0.2703, 0.5447], ["Rh", "2a", 0.5017, 0, 0.042], ["F", "2a", 0.3464, 0, 0.2273], ["F", "2a", 0.6624, 0, 0.8647], ["F", "2a", 0.992, 0, 0.6313], ["F", "4b", 0.149, 0.3112, 0.273], ["F", "4b", 0.3524, 0.1838, 0.804]], "relaxed_in": "r²SCAN", "starting_structure": "a calculated one from the Alexandria database"}, "values": {"curie_temperature_K": 1.8, "mean_field_temperature_K": 2.3, "curie_weiss_temperature_K": 2.3, "model_keeps_the_order": true, "magnon_bandwidth_meV": 1.8, "spin_wave_stiffness_meV_Å2": 6.2, "exchange_stiffness_pJ_per_m": 0.02, "mean_spins_with_what_they_induce_μB": {"Rh": 1.0}, "chief_couplings": [{"pair": "Rh–Rh", "distance_Å": 5.38, "neighbours": 4, "J_meV": 0.05}, {"pair": "Rh–Rh", "distance_Å": 5.86, "neighbours": 2, "J_meV": 0.0}, {"pair": "Rh–Rh", "distance_Å": 6.43, "neighbours": 4, "J_meV": 0.04}, {"pair": "Rh–Rh", "distance_Å": 7.06, "neighbours": 2, "J_meV": 0.12}, {"pair": "Rh–Rh", "distance_Å": 7.51, "neighbours": 2, "J_meV": 0.0}]}, "ground_state": {"method": "r²SCAN", "program": "dft", "energy_above_hull_meV_per_atom": 56, "magnetic_order": "ferromagnetic", "kind_of_order_is_decided_in_this_method": false}, "notes_on_the_results": {"notes": ["All of one atom's couplings add up to: Rh +0.61 meV.", "In the model this order is stable against every small turn, so no spiral, canting or other order lies lower.", "The magnons are from linear spin-wave theory without anisotropy. Their stiffness is the geometric mean of three principal values that run from 2.8 to 16 meV Å².", "The remaining notes are on the crystal's structure and ground state.", "The magnetic order is undecided, since the lowest states are too close to rank with confidence.", "The gap depends on the order: in r²SCAN and on the same k-points, another state, with opposed spins and no net moment, has a gap that is 0.06 eV wider.", "Without a U, the gap in r²SCAN of a compound with moments on an open d shell can be several times too narrow.", "The ground state leaves out spin–orbit coupling, which is strong on Rh, and can change or remove the moments, and with them the order and any gap."]}, "run_times": {"this_property": ["r²SCAN single point, 10 runs (22 atoms, spin-polarised): from 12 s (75 k-points) to 39 s (72 k-points) on 16 vCPUs, summing to 3.9 min.", "UppASD, classical Heisenberg Monte Carlo temperature scan with the model's ground state and spin waves (1 spin and 7 couplings per cell, supercells of some thousands of spins): 27 s on 16 vCPUs (AMD EPYC).", "Together these used 70 vCPU-minutes."]}}